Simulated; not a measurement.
{"formula": "SmFeO3", "space_group": "Pnma", "property": "relaxed structure and ground state", "method": {"name": "r²SCAN+D3", "program": "our DFT code", "in_general": "The crystal is relaxed with density functional theory in our DFT code, a plane-wave PAW code, using r²SCAN+D3, with spin. That is r²SCAN, a meta-GGA functional, with the D3(BJ) correction for dispersion forces. DFT starts from a learned potential's guess (PET-MAD or PET-OMat) where that lies near the starting structure, and from the starting structure too where the guess goes far. A few collinear magnetic orders are tried wherever a moment survives, and the relaxation keeps the starting symmetry unless such an order lowers it. All this is at 0 K, for perfectly ordered crystals, without zero-point energy, spin–orbit coupling or a Hubbard U. D3 adds an attraction between pairs of atoms, whose strength goes by their elements and their numbers of neighbours. It is used with Becke–Johnson damping and without its three-body term. D4 has one, but its pair terms differ too, since they depend on charges and have other fitted numbers. In the binding between layers, chains or molecules, that difference outweighed the triples in about half of 38 crystals that we compared. For some elements the pairs' strength can change abruptly with the number of neighbours, which put steps of up to 75 meV per atom in the energies of their measured crystals as we scaled the cells. Such steps turned up with Cr, Mn, Fe, Co, Ni, Ge, Mo, Tc, Ru, Pd, In, Sn, W, Re, Tl and Pb, though seldom with some of them.", "caveats": ["Sm's empty 4f level may really lie below the conduction band, and narrow the gap.", "Holding 4f in the core leaves false steps in formation energy. Beyond La's own error against measurement, our sesquioxides in plain r²SCAN are bound too weakly by 0.4 eV for each Pr, 0.25 for Nd and 0.1 for Sm, and too strongly by up to 0.1 for Tb to Er and 0.2 for Tm.", "The steps are smaller in alloys. The energy above competing phases mostly cancels these steps. A frozen 4f shell overstates the lanthanides' contraction. In our r²SCAN tests against measured cells, insulators' volumes were typically 2% too large with Pr or Nd and 1 to 2% too small with Dy to Tm, against 0.5% too large with Y, La or Lu.", "Our PAW files hold the 4f electrons of Sm in the core, as those of a trivalent ion, so its 4f moments and levels are left out unless a method treats that shell by name."]}, "notes": ["Sm is calculated as trivalent, with its 4f electrons held in the core, so their moment and levels are left out. Its PAW file is pslibrary's, regenerated by Quantum ESPRESSO 7.5's atomic code with an added f projector that was set by agreement with VASP.", "Holding 4f in the core leaves false steps in formation energy. Beyond La's own error against measurement, our sesquioxides in plain r²SCAN are bound too weakly by 0.4 eV for each Pr, 0.25 for Nd and 0.1 for Sm, and too strongly by up to 0.1 for Tb to Er and 0.2 for Tm. Gd's and Lu's, with 4f in the valence, are 0.15 and 0.2 too weak on that scale. The steps are smaller in alloys. The energy above competing phases mostly cancels these steps. A frozen 4f shell overstates the lanthanides' contraction. In our r²SCAN tests against measured cells, insulators' volumes were typically 2% too large with Pr or Nd and 1 to 2% too small with Dy to Tm, against 0.5% too large with Y, La or Lu. Sm's empty 4f level may really lie below the conduction band, and narrow the gap.", "The dispersion term of r²SCAN+D3 can change abruptly with an atom's number of neighbours. As we scaled measured crystals' cells, this put steps of up to 43 meV per atom in the energies of some with Fe. We didn't check this crystal or its elements' references for such a step. One could make its cell and energy wrong."], "values": {"volume_Å3_per_atom": 11.52, "density_g_per_cm3": 7.33, "band_gap_eV": 1.65, "least_direct_gap_eV": 1.65, "magnetic_order_without_4f_moments": "antiferromagnetic", "net_spin_moment_without_4f_moments_μB_per_formula_unit": 0.0, "largest_atomic_spin_moment_without_4f_moments_μB": 3.79}, "structure": {"cell": {"a": 5.609, "b": 7.671, "c": 5.356}, "sites": [["Sm", "4c", 0.062, 0.25, 0.5157], ["Fe", "4a", 0, 0, 0], ["O", "4c", 0.4713, 0.25, 0.4041], ["O", "8d", 0.201, 0.5503, 0.3002]], "relaxed_in": "r²SCAN+D3", "starting_structure": "a measured one from the Crystallography Open Database", "before_relaxation": {"space_group": "Pnma", "cell": {"a": 5.592, "b": 7.706, "c": 5.398}, "sites": [["Sm", "4c", 0.0555, 0.25, 0.5147], ["Fe", "4a", 0, 0, 0], ["O", "4c", 0.474, 0.25, 0.408], ["O", "8d", 0.199, 0.545, 0.303]]}}, "measured": ["Measured at an unlisted temperature: a = 5.592 Å, b = 7.706 Å and c = 5.398 Å (Sangaletti et al., Journal of the European Ceramic Society 21, 719, 2001; COD 1526441). The relaxed volume is 0.9% smaller. In the measured cell, the relaxed fractional coordinates put every atom within 0.05 Å of its measured place."], "notes_on_the_results": {"notes": ["Relaxed SmFeO₃: space group Pnma, 20 atoms in the primitive cell, 11.52 Å³ per atom, 7.33 g/cm³", "Neighbours: Sm has 8 O at 2.31 to 2.69 Å [1 more O at 3.15 Å]. Fe has 6 O (2 at 1.99, 2 at 2.00 and 2 at 2.03 Å) [FeO₆ octahedron]. O1 has 2 Fe at 1.99 Å (149° apart) and 2 Sm at 2.31 and 2.37 Å. O2 has 2 Fe at 2.00 and 2.03 Å (149° apart) and 3 Sm (1 at 2.34, 1 at 2.54 and 1 at 2.69 Å). The shortest Sm–Fe distance is 3.12 Å, Sm–Sm 3.76 Å and Fe–Fe 3.84 Å.", "Formation energy: −2.821 eV per atom, from rhombohedral Sm (space group R-3m), ferromagnetic bcc Fe (space group Im-3m) and O₂ molecules.", "Magnetism: antiferromagnetic, with no net moment. Spins are opposed in all of the Fe–Fe pairs at 3.84 Å and in all at 3.88 Å. The spins form alternating (110) layers, 2.3 Å apart. The pairs that O bridges at over 140° are Fe–O–Fe at 3.84 Å (149°) and 3.88 Å (149°), all opposed. The moments within atomic spheres, whose radii are about 0.4 of each atom's shortest bond and so grow with it, are Fe ±3.79 μB. Sm's 4f moment is left out, since its 4f electrons are held in the core.", "This is the lowest state found from 18 collinear starts. On the structure relaxed from parallel spins, rougher runs with fewer k-points give the states these energies in meV per Fe, by the share of Fe–Fe pairs that are opposed: this order (all at 3.85 Å, all at 3.89 Å and none at 5.37 Å), −287; half at 3.85 Å, all at 3.89 Å and none at 5.37 Å, −247; all at 3.85 Å, half at 3.89 Å and none at 5.37 Å, −207; all at 3.85 Å, half at 3.89 Å and all at 5.37 Å, −205; parallel, 0. With each relaxed and with the full k-points, this state lies 297 meV per Fe below parallel spins. The list leaves out further states, from −204 up. In the list, the state at 0 is a metal.", "Band gap (r²SCAN+D3): 1.65 eV, direct, at the zone-boundary point k = (0, 0.5, 0.5). Here k is in the reciprocal axes of the conventional cell."]}, "run_times": {"this_calculation": ["Our DFT code, r²SCAN+D3 single point, 6 runs (20 atoms): from 12 s (90 k-points, light settings) to 21 s (96 k-points, spin-polarised, light settings) on 4 vCPUs, summing to 1.7 min.", "Our DFT code, r²SCAN+D3 single point, 20 runs (spin-polarised): from 7 s (20 atoms, 90 k-points, light settings) to 38 s (40 atoms, 45 k-points, light settings) on 16 vCPUs, summing to 6.8 min.", "Our DFT code, r²SCAN+D3 relaxation, 2 runs (20 atoms, spin-polarised): 25 s (36 k-points, 6 steps) and 31 s (90 k-points, 5 steps) on 16 vCPUs (Intel Xeon).", "Our DFT code, r²SCAN+D3 single point with band energies, 2 runs (20 atoms, 180 k-points, spin-polarised): 14 s (bands at 35 k-points) and 17 s (bands at 102 k-points) on 16 vCPUs (AMD EPYC).", "s-dftd3, D3 dispersion energies at several volumes (20 atoms): 1 s on 4 vCPUs (AMD EPYC).", "Together these used 2.3 vCPU-hours."]}}